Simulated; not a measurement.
{"material": "GaN with Mg on 8.33% of the cation sites and Ge on 8.33% of the cation sites, stress-free", "series": ["GaN with 4 Mg on cation sites and 4 X on cation sites, in a cell of 48 formula units, stress-free: the element X changes", "GaN with 4 X on cation sites and 4 Ge on cation sites, in a cell of 48 formula units, stress-free: the element X changes", "GaN with n Mg on cation sites and n Ge on cation sites, in a cell of 48 formula units, stress-free: the number n changes"], "method": "Plane-wave PAW DFT in our DFT code, with static nuclei, in a neutral periodic cell of 48 formula units, Ga40Mg4Ge4N48. Structures were searched with the learned potential PET-MAD, which also proposed the steps, and relaxed on r²SCAN+rVV10's forces at the k-point (¼, ¼, ¼). Values in r²SCAN, PBEsol and LDA are each relaxed again in that functional, on its own lattice, and HSE06's are single points on the r²SCAN+rVV10 structures. Energies, gaps and charges are taken on four k-points that include Γ, after a search for lower electronic states, which also tries spin in the main method, and in the others if the gap is narrow. A gap is between the last filled and the first empty level there, a defect's included. The smooth cutoff is centred at 570 eV, or 510 eV in HSE06. The cell's size and c/a are free, and it keeps its hexagonal or cubic shape. The cations are in one fixed quasi-random arrangement. Coordinations are Hoppe's effective ones, with their weighted bond lengths. The layered structure is the wurtzite's own cell, relaxed with each column's mean buckling held at zero, so it needn't be a minimum. Rock salt and zinc blende have a quasi-random arrangement of their own. Two cells' levels are lined up by the mean electrostatic potential at their N atoms. There is no vibrational, surface or interface energy.", "known_errors": ["The checks against measurements give mean differences, for r²SCAN+rVV10 unless another method is named. Our marks were set beforehand. A value's is in brackets, and changes between compositions or stresses have to be within 50% of their size, with 80% going the right way.", "The lattice constant a, against AlScN and GaScN films: 0.8% off on 13 values (mark 1%); the changes are 31% off; 9 of 9 go the right way. This met our marks.", "The ratio c/a, against AlScN, AlBN, GaScN and ZnMgO films: 0.9% off on 20 values (mark 1.5%); the changes are 33% off; 12 of 12 go the right way. This met our marks.", "The HSE06 gap, against AlScN, AlBN, AlYN and ZnMgO films: 12% off on 13 values (mark 10%); the changes are 39% off; 7 of 8 go the right way. This missed our marks.", "The dopant's share past which rock salt is lower than wurtzite, against where it first appears in films: 33% off on 4 values (mark 25%). This missed our marks. It's 49% against 35 to 40% in AlScN, 37% against 58% in ZnMgO, and 19% against 30% in AlCrN.", "Other dopants weren't checked, nor the effects of vacancies or strain.", "VASP's r²SCAN+rVV10 differs by 1% on 7 energies (of 339 meV per formula unit on average).", "In undoped crystals, on 33 energies (of 350 meV per formula unit on average), the differences from the RPA are 3% for r²SCAN+rVV10, 5% for r²SCAN, 9% for PBEsol, 6% for LDA and 4% for HSE06.", "A doped cell's stress-free phases are searched twice, the second time harder. So a lower form may remain.", "Another quasi-random arrangement of the dopants changed 36 energies between phases by 5% on average, and 27 meV per formula unit at most."], "energy_over_the_wurtzite_phase_meV_per_formula_unit": {"layered hexagonal (held flat)": {"r²SCAN+rVV10": 434.2, "r²SCAN": 441.9, "PBEsol": 411.7, "LDA": 425.9, "HSE06": 437.8, "methods_agree_on_the_sign": "yes"}, "rock salt": {"r²SCAN+rVV10": 756.9, "r²SCAN": 811.4, "PBEsol": 720.7, "LDA": 733.8, "HSE06": 820.4, "methods_agree_on_the_sign": "yes"}, "zinc blende": {"r²SCAN+rVV10": -0.8, "r²SCAN": -0.3, "PBEsol": -2.0, "LDA": -3.3, "HSE06": 3.9, "methods_agree_on_the_sign": "no"}}, "lowest_of_these": {"r²SCAN+rVV10": "zinc blende or wurtzite (within 2 meV)", "r²SCAN": "zinc blende or wurtzite (within 2 meV)", "PBEsol": "zinc blende or wurtzite (within 2 meV)", "LDA": "zinc blende", "HSE06": "wurtzite"}, "changes": {"from": "GaN, stress-free", "the layered hexagonal (held flat) phase's energy over the wurtzite phase's, in meV per formula unit": {"r²SCAN+rVV10": -56.0, "r²SCAN": -53.5, "PBEsol": -56.4, "LDA": -61.1, "HSE06": -51.9, "methods_agree_on_the_sign": "yes"}, "the rock salt phase's energy over the wurtzite phase's, in meV per formula unit": {"r²SCAN+rVV10": -134.4, "r²SCAN": -135.7, "PBEsol": -139.8, "LDA": -146.8, "HSE06": -134.7, "methods_agree_on_the_sign": "yes"}, "the zinc blende phase's energy over the wurtzite phase's, in meV per formula unit": {"r²SCAN+rVV10": -14.5, "r²SCAN": -14.3, "PBEsol": -13.6, "LDA": -14.1, "HSE06": -15.0, "methods_agree_on_the_sign": "yes"}, "the wurtzite phase's gap, in eV": {"r²SCAN+rVV10": -0.39, "r²SCAN": -0.38, "PBEsol": -0.38, "LDA": -0.42, "HSE06": -0.38, "methods_agree_on_the_sign": "yes"}, "the wurtzite phase's last filled and first empty levels, in eV": {"HSE06": [0.18, -0.21]}}, "phases": {"wurtzite": {"search": "PET-MAD relaxed 51 starts, of which 51 kept this phase, and r²SCAN+rVV10 refined 2.", "r²SCAN+rVV10": {"a_A": 3.186, "c_A": 5.183, "c_over_a": 1.627, "mean_u": 0.3773, "least_and_most_buckling_of_a_column_A": [0.58, 0.68], "volume_per_cation_site_A3": 22.79, "by_element": {"Ga": {"coordination": 3.9, "bond_A": 1.942, "bader_charge_e": 1.66}, "Mg": {"coordination": 4.0, "bond_A": 2.035, "bader_charge_e": 1.7}, "Ge": {"coordination": 4.0, "bond_A": 1.883, "bader_charge_e": 2.06}, "N": {"coordination": 3.9, "bond_A": 1.943, "bader_charge_e": -1.7}}}, "r²SCAN": {"a_A": 3.193, "c_A": 5.194}, "PBEsol": {"a_A": 3.193, "c_A": 5.196}, "LDA": {"a_A": 3.163, "c_A": 5.15}, "gap_eV": {"r²SCAN+rVV10": 1.98, "r²SCAN": 1.98, "PBEsol": 1.51, "LDA": 1.71, "HSE06": 2.88}}, "layered hexagonal (held flat)": {"r²SCAN+rVV10": {"a_A": 3.321, "c_A": 4.632, "c_over_a": 1.395, "mean_u": 0.5, "least_and_most_buckling_of_a_column_A": [0.0, 0.0], "volume_per_cation_site_A3": 22.12, "by_element": {"Ga": {"coordination": 3.7, "bond_A": 1.95, "bader_charge_e": 1.7}, "Mg": {"coordination": 4.1, "bond_A": 2.062, "bader_charge_e": 1.71}, "Ge": {"coordination": 4.1, "bond_A": 1.914, "bader_charge_e": 2.11}, "N": {"coordination": 3.7, "bond_A": 1.952, "bader_charge_e": -1.74}}}, "r²SCAN": {"a_A": 3.322, "c_A": 4.67}, "PBEsol": {"a_A": 3.329, "c_A": 4.647}, "LDA": {"a_A": 3.3, "c_A": 4.6}, "gap_eV": {"r²SCAN+rVV10": 1.65, "r²SCAN": 1.61, "PBEsol": 1.16, "LDA": 1.39, "HSE06": 2.48}, "last_filled_and_first_empty_levels'_shifts_from_the_wurtzite_phase_eV": {"HSE06": [0.38, -0.01]}}, "rock salt": {"search": "PET-MAD relaxed 51 starts, of which 51 kept this phase, and r²SCAN+rVV10 refined 2.", "r²SCAN+rVV10": {"a_A": 4.214, "volume_per_cation_site_A3": 18.71, "by_element": {"Ga": {"coordination": 5.9, "bond_A": 2.104, "bader_charge_e": 1.75}, "Ge": {"coordination": 6.0, "bond_A": 2.035, "bader_charge_e": 2.12}, "Mg": {"coordination": 6.0, "bond_A": 2.181, "bader_charge_e": 1.73}, "N": {"coordination": 5.9, "bond_A": 2.102, "bader_charge_e": -1.78}}}, "r²SCAN": {"a_A": 4.223}, "PBEsol": {"a_A": 4.226}, "LDA": {"a_A": 4.188}, "gap_eV": {"r²SCAN+rVV10": 1.31, "r²SCAN": 1.29, "PBEsol": 0.75, "LDA": 0.79, "HSE06": 2.04}, "last_filled_and_first_empty_levels'_shifts_from_the_wurtzite_phase_eV": {"HSE06": [-0.04, -0.87]}}, "zinc blende": {"search": "PET-MAD relaxed 51 starts, of which 51 kept this phase, and r²SCAN+rVV10 refined 2.", "r²SCAN+rVV10": {"a_A": 4.499, "volume_per_cation_site_A3": 22.77, "by_element": {"Ga": {"coordination": 4.0, "bond_A": 1.944, "bader_charge_e": 1.65}, "Ge": {"coordination": 4.0, "bond_A": 1.878, "bader_charge_e": 2.05}, "Mg": {"coordination": 4.0, "bond_A": 2.033, "bader_charge_e": 1.69}, "N": {"coordination": 3.9, "bond_A": 1.943, "bader_charge_e": -1.69}}}, "r²SCAN": {"a_A": 4.509}, "PBEsol": {"a_A": 4.509}, "LDA": {"a_A": 4.468}, "gap_eV": {"r²SCAN+rVV10": 1.88, "r²SCAN": 1.87, "PBEsol": 1.4, "LDA": 1.62, "HSE06": 2.77}, "last_filled_and_first_empty_levels'_shifts_from_the_wurtzite_phase_eV": {"HSE06": [0.02, -0.09]}}}, "r²SCAN+rVV10_structure_of_the_wurtzite_phase": {"cell_A": [[9.559, 0.0, 0.0], [0.0, 11.038, 0.0], [0.0, 0.0, 10.366]], "fractional_positions": {"Ga": "0.9988 0.9988 0.9983; 0.1675 0.2488 0.9975; 0.0016 0.1660 0.2502; 0.1657 0.4135 0.2506; 0.0016 0.9992 0.5014; 0.1687 0.2475 0.5022; 0.9993 0.1668 0.7501; 0.1674 0.4155 0.7472; 0.0010 0.4994 0.9958; 0.1688 0.7502 0.9965; 0.9993 0.6662 0.2529; 0.1666 0.9189 0.2521; 0.0000 0.5014 0.5037; 0.1609 0.7537 0.5037; 0.0008 0.6680 0.7499; 0.1666 0.9176 0.7509; 0.3346 0.9984 0.9974; 0.5012 0.2516 0.9981; 0.3336 0.1667 0.2505; 0.4982 0.4142 0.2506; 0.4973 0.2467 0.5036; 0.3352 0.1632 0.7502; 0.3335 0.5009 0.9978; 0.4980 0.7491 0.9934; 0.5027 0.9213 0.2528; 0.5037 0.7539 0.5027; 0.4987 0.9162 0.7510; 0.8316 0.2509 0.9956; 0.6642 0.1654 0.2517; 0.6654 0.9992 0.5026; 0.8331 0.2465 0.5017; 0.6650 0.1672 0.7503; 0.8328 0.4175 0.7490; 0.6657 0.5000 0.9942; 0.8338 0.7512 0.9955; 0.8311 0.9210 0.2533; 0.6671 0.5005 0.5032; 0.8356 0.7528 0.5027; 0.6679 0.6678 0.7478; 0.8348 0.9171 0.7508", "Mg": "0.3331 0.0003 0.5007; 0.4999 0.4156 0.7491; 0.3329 0.6681 0.7483; 0.6670 0.0006 0.9963", "Ge": "0.3325 0.6645 0.2508; 0.3312 0.4977 0.5019; 0.8352 0.4156 0.2511; 0.6690 0.6668 0.2525", "N": "0.9988 0.9998 0.1880; 0.1661 0.2509 0.1868; 0.0004 0.1679 0.4374; 0.1686 0.4199 0.4383; 0.9997 0.0023 0.6885; 0.1660 0.2488 0.6893; 0.9991 0.1674 0.9395; 0.1673 0.4165 0.9381; 0.9950 0.4972 0.1904; 0.1717 0.7453 0.1918; 0.9980 0.6645 0.4379; 0.1596 0.9125 0.4348; 0.0000 0.4996 0.6890; 0.1587 0.7541 0.6867; 0.0010 0.6653 0.9413; 0.1654 0.9163 0.9417; 0.3339 0.9986 0.1884; 0.5006 0.2517 0.1891; 0.3324 0.1749 0.4341; 0.4957 0.4215 0.4391; 0.3320 0.9983 0.6963; 0.4994 0.2428 0.6863; 0.3338 0.1670 0.9406; 0.4988 0.4192 0.9485; 0.3315 0.5039 0.1932; 0.5011 0.7410 0.1934; 0.3330 0.6612 0.4343; 0.5065 0.9123 0.4357; 0.3260 0.4973 0.6754; 0.5082 0.7519 0.6845; 0.3322 0.6649 0.9466; 0.4941 0.9112 0.9385; 0.6678 0.0013 0.1935; 0.8326 0.2571 0.1900; 0.6663 0.1683 0.4389; 0.8338 0.4160 0.4321; 0.6685 0.0001 0.6903; 0.8339 0.2517 0.6875; 0.6669 0.1754 0.9363; 0.8342 0.4188 0.9389; 0.6730 0.5025 0.1939; 0.8280 0.7475 0.1905; 0.6692 0.6653 0.4319; 0.8338 0.9172 0.4403; 0.6746 0.5039 0.6849; 0.8347 0.7501 0.6882; 0.6673 0.6663 0.9394; 0.8408 0.9123 0.9362"}}, "run_times": ["one phase's search with PET-MAD, and its r²SCAN+rVV10 relaxations in our DFT code, 6 runs (96 atoms): 103 to 171 s each on 8 vCPUs (AMD EPYC, AMD EPYC 9755, Intel Xeon, Intel Xeon 6975P-C).", "one route's r²SCAN+rVV10 relaxations and elastic bands in our DFT code, with starts and steps from PET-MAD (96 atoms): 773 s on 8 vCPUs (AMD EPYC 9755).", "r²SCAN+rVV10 single points in our DFT code, with a search for lower electronic states and Bader charges (96 atoms): 648 s on 8 vCPUs (AMD EPYC 9755).", "the phases, bands and saddle relaxed again in r²SCAN, in our DFT code, with steps from PET-MAD (96 atoms): 795 s on 8 vCPUs (AMD EPYC 9755).", "r²SCAN single points in our DFT code, with a search for lower electronic states (96 atoms): 173 s on 8 vCPUs (AMD EPYC 9755).", "the phases, bands and saddle relaxed again in PBEsol, in our DFT code, with steps from PET-MAD (96 atoms): 521 s on 8 vCPUs (AMD EPYC 9755).", "PBEsol single points in our DFT code, with a search for lower electronic states (96 atoms): 91 s on 8 vCPUs (AMD EPYC 9755).", "the phases, bands and saddle relaxed again in LDA, in our DFT code, with steps from PET-MAD (96 atoms): 353 s on 8 vCPUs (AMD EPYC 9755).", "LDA single points in our DFT code, with a search for lower electronic states (96 atoms): 104 s on 8 vCPUs (AMD EPYC 9755).", "HSE06 single points in our DFT code, with a search for lower electronic states (96 atoms): 56 s on one H100."]}